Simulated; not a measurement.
{"title": "CF₄ breaking its C–F bond, on bare Ni(111)", "sort": "an etchant's dissociation", "process": "chemical etching, by neutral molecules or atoms in a vacuum, with no ions, light or solvent", "equation": "the surface + CF₄(g) → CF₃ (on 1 Ni) + F (on 3 Ni)", "notation": "A star marks an atom that is bound to the rest of the solid, a dot a dangling bond, and (g) one molecule or atom in the gas.", "surface": "bare Ni(111).", "molecules": ["CF₄, carbon tetrafluoride"], "series": [{"series": "A molecule breaks one of its bonds on a bare surface (the surface: bare Ni(111))", "what_changes": "the etchant", "here": "CF₄"}, {"series": "A molecule breaks one of its bonds on a bare surface (the etchant: CF₄)", "what_changes": "the surface and its site", "here": "bare Ni(111)"}], "method": {"slab": "The slab was cut from the bulk crystal, with 4 atomic layers. The lowest 2 are held at the bulk's places. For this record DFT relaxed all but the 32 held atoms of the slab's 64 (Ni₆₄), in a periodic cell of 9.80 by 9.80 Å at 120° (0.83 nm²) that is 22.5 Å high.", "dft": "Plane-wave PAW DFT, with a cutoff of 570 eV (around which the plane waves fade out), a 3×3 mesh of k-points shifted from Γ by 0.5 and 0.5 of a step, Gaussian smearing of 0.2 eV and a dipole correction. Each gas is one molecule in a box, at the same cutoff. Structures were converged on r²SCAN+rVV10's own forces, to 0.03 eV/Å unless a doubt says otherwise, by our optimiser, in which a learned potential only chooses the next point. Each energy is then a single point with a search for lower electronic states, magnetic ones included. That search keeps the metal's magnetic order.", "search": "Paths were searched with the potential PET-MAD (PET-MAD-S 1.6, learned from r²SCAN without spin), with D3(BJ) added. From 2 choices of reacting atoms it relaxed 119 poses with the bonds half made, tried to climb from 22 of them to saddles, and drove the bonds from 10 other starts, and found 8 paths, repeats included. The choices were of these sorts: with only F drawn to Ni; with F drawn to Ni and C to Ni. One of the lowest paths was then tried in DFT. Each saddle has a negative curvature in DFT, and was followed down on both sides. A lower path, or another reaction altogether, may exist. Any barrier between the gas and the path's start wasn't searched for in DFT. Beside those counts, a second search from 40 new starts, with another learned potential, offered DFT no further path. The lowest product was sought from poses of the whole gas, and then by 407 relaxations in another learned potential, with the fragments set down at random sites or as in like cases' products. DFT relaxed 4 of the forms that those searches gave. The times that are listed leave out those searches' runs on the potentials.", "zero_point_terms": "They are harmonic, from the vibrations of 6 atoms at and around the reacting bonds, with all the others held."}, "known_errors": ["This sort of step hasn't been checked against measurements. Where 17 saddles from the same search were set against experiments, mostly for small molecules on silicon and metals, r²SCAN+rVV10's energy from the gas was off by 0.38 eV on average (70% of their mean size), and too low in 16. In a related check of 14 measured bonds of H, O, Cl and I atoms to metals, r²SCAN+rVV10 overbound by a mean 12% (28% in the four with a halogen), where RPBE erred by 5%.", "In a random 44 steps with a whole barrier, a harder search from another seed moved that by a mean 0.04 eV (3%), and lowered no highest saddle by over 0.05 eV, but in two it found only a barrier 0.3 or 0.5 eV (5 or 48%) higher. Of eight with a partial or stray path, it lowered one by 1.05 eV (75% of those barriers' mean). Of 11 with no barrier, it gave a saddle in one. ", "Energies are electronic ones, extrapolated to no smearing, with no zero-point, thermal or entropy terms and no spin–orbit coupling. They hold for this slab and coverage, and the slab's size wasn't varied for this case."], "reacting_bonds": {"mechanism_searched": "One C–F bond parts. The halves were drawn towards open atoms of the surface, but are free to end anywhere, or to part further.", "site_and_mechanism": "with only F drawn to Ni", "bonds_to_break": ["F66–C65"], "pairs_that_the_search_drew_together": ["Ni49–F66"]}, "outcome": "One saddle was found on the path. The lowest product found with no other bond of the gas parted is another form of CF₃ (on 1 Ni) + F (on 3 Ni).", "values": [{"quantity": "barrier", "definition": "The energy of the saddle less that of the path's start.", "eV": {"r²SCAN+rVV10": 1.71, "rev-vdW-DF2": 1.68, "RPBE": 1.85}, "agreement": "The slab's 2 methods with dispersion span 0.03 eV, or 2% of r²SCAN+rVV10's value.", "zero_point_term_to_add_eV": {"r²SCAN+rVV10": -0.1}}, {"quantity": "saddle's energy from the gas", "definition": "The energy of the saddle less that of the reactants apart. It's negative where the saddle lies below the gas's level.", "eV": {"r²SCAN+rVV10": 1.48, "rev-vdW-DF2": 1.55, "RPBE": 2.02}, "zero_point_term_to_add_eV": {"r²SCAN+rVV10": -0.09}}, {"quantity": "reverse barrier", "definition": "The energy of the saddle less that of the path's end.", "eV": {"r²SCAN+rVV10": 2.29, "rev-vdW-DF2": 1.78, "RPBE": 1.4}, "agreement": "The slab's 2 methods with dispersion span 0.51 eV, or 22% of r²SCAN+rVV10's value.", "zero_point_term_to_add_eV": {"r²SCAN+rVV10": -0.01}}, {"quantity": "largest rise", "definition": "Each method's own largest rise from one state to a later one, between the reactants and the products, among the states that it calculated. In r²SCAN+rVV10 it's from the path's start to the saddle.", "eV": {"r²SCAN+rVV10": 1.71, "rev-vdW-DF2": 1.68, "RPBE": 2.02}, "agreement": "The slab's 2 methods with dispersion span 0.03 eV, or 2% of r²SCAN+rVV10's value.", "zero_point_term_to_add_eV": {"r²SCAN+rVV10": -0.1}}, {"quantity": "adsorption energy", "definition": "The energy of the path's start less that of the reactants apart. It's negative where the gas binds, before it reacts. Only places near the reacting sites were searched.", "eV": {"r²SCAN+rVV10": -0.23, "rev-vdW-DF2": -0.13, "RPBE": 0.17}, "zero_point_term_to_add_eV": {"r²SCAN+rVV10": 0.01}}, {"quantity": "reaction energy", "definition": "The energy of the path's end less that of the reactants apart. It's negative where the step releases energy. The product is the minimum in which this path ends, and may not be the lowest.", "eV": {"r²SCAN+rVV10": -0.81, "rev-vdW-DF2": -0.23, "RPBE": 0.61}, "zero_point_term_to_add_eV": {"r²SCAN+rVV10": -0.07}}, {"quantity": "reaction energy to the lowest product found", "definition": "The energy of the same bond's splitting, to the lowest product of a separate search over sites and conformers, which a learned potential proposed and DFT relaxed. No path to that product was calculated. This case's series take this value. In it C65 is bonded to F69, F68, F67 and Ni50; F66 is bonded to Ni52, Ni53 and Ni49.", "eV": {"r²SCAN+rVV10": -0.89, "rev-vdW-DF2": -0.24, "RPBE": 0.62}}], "rate_constants": {"about": "log₁₀ of rates in s⁻¹ over one saddle at one site, by harmonic transition-state theory. Each takes its method's energies, and r²SCAN+rVV10's quantum vibrations of the atoms that the zero-point terms cover, with those under 50 cm⁻¹ raised to that. The spread is that of the methods with dispersion. It isn't the whole error, since tunnelling, other paths, anharmonic motion and the other atoms' entropy are left out. None is given where a barrier is too low for the theory, or from a molecule that the method binds by under 3kT. They haven't been checked against measurements, and aren't rates of growth or etching.", "tables": [{"of": "From the gas over the saddle. It's for a free site and an ideal gas at 1 Torr, and holds while adsorbed molecules mostly desorb again. None is given where they would mostly fill the site.", "rates": [{"celsius": 25, "log10_per_second": {"r²SCAN+rVV10": -21.2, "rev-vdW-DF2": -22.5, "RPBE": -30.4}, "spread_in_decades": 1.3}, {"celsius": 250, "log10_per_second": {"r²SCAN+rVV10": -10.4, "rev-vdW-DF2": -11.1, "RPBE": -15.6}, "spread_in_decades": 0.7}, {"celsius": 600, "log10_per_second": {"r²SCAN+rVV10": -4.3, "rev-vdW-DF2": -4.8, "RPBE": -7.5}, "spread_in_decades": 0.5}]}, {"of": "From the path's start over the saddle. The molecule can desorb instead, so this doesn't rank gases by how readily they react.", "rates": [{"celsius": 25, "log10_per_second": {"r²SCAN+rVV10": -14.7, "rev-vdW-DF2": -14.3, "RPBE": null}, "spread_in_decades": 0.4}, {"celsius": 250, "log10_per_second": {"r²SCAN+rVV10": -2.7, "rev-vdW-DF2": null, "RPBE": null}}]}, {"of": "Backwards from the path's end over the saddle.", "rates": [{"celsius": 25, "log10_per_second": {"r²SCAN+rVV10": -24.9, "rev-vdW-DF2": -16.4, "RPBE": -10.0}, "spread_in_decades": 8.5}, {"celsius": 250, "log10_per_second": {"r²SCAN+rVV10": -8.1, "rev-vdW-DF2": -3.2, "RPBE": 0.4}, "spread_in_decades": 4.9}, {"celsius": 600, "log10_per_second": {"r²SCAN+rVV10": 0.8, "rev-vdW-DF2": 3.7, "RPBE": 5.9}, "spread_in_decades": 2.9}]}]}, "states": {"about": "All of these are r²SCAN+rVV10's, unless a key names another method. An atom's number is its place in the cell, and a bonded neighbour is any atom within about 1.3 times the sum of the covalent radii, which at a saddle can be a mere contact. Energies count from the surface before the step, with any arriving gas far away. An imaginary wavenumber is from DFT's curvature along a direction that the optimiser's model gave, so its size is a lower limit. Atoms' moments are Hirshfeld's. Where a molecule has no bound empty level, its LUMO is a state of its box. A d band's centre is taken from 10 eV below the Fermi level to 5 eV above. The dipole is the whole cell's, and is positive where its positive end is on top.", "in_order": [{"state": "the surface before the step", "is": "a minimum", "bonded_neighbours_Å": {"Ni49": "9 Ni at 2.44 to 2.45"}, "bader_charges_e": {"Ni49": -0.03}, "moments_muB": {"cell": 50.64, "Ni49": 0.81}, "work_function_eV": 4.99, "d_band_centres_from_the_fermi_level_eV": {"Ni49": -1.93}, "cell's_moment_by_method_muB": {"r²SCAN+rVV10": 50.6, "rev-vdW-DF2": 41.1, "RPBE": 41.9}, "dipole_e_Å": 0.0}, {"state": "the arriving gas", "is": "a molecule of CF₄", "lengths_Å": {"F66–C65": 1.32}, "bonded_neighbours_Å": {"C65": "F67 1.32, F66 1.32, F69 1.32, F68 1.32", "F66": "C65 1.32"}, "bader_charges_e": {"C65": 2.66, "F66": -0.66}, "homo_lumo_gap_eV": {"r²SCAN+rVV10": 10.81}}, {"state": "the path's start", "is": "a minimum", "energy_eV": -0.23, "lengths_Å": {"F66–C65": 1.33, "Ni49–F66": 3.09}, "bonded_neighbours_Å": {"Ni49": "9 Ni at 2.44 to 2.45", "C65": "F67 1.32, F68 1.32, F69 1.33, F66 1.33", "F66": "C65 1.33"}, "bader_charges_e": {"Ni49": -0.01, "C65": 2.65, "F66": -0.68, "sum over the atoms from the gas": -0.05}, "moments_muB": {"cell": 50.61, "Ni49": 0.81, "C65": 0.0, "F66": 0.0}, "work_function_eV": 4.82, "dipole_e_Å": 0.08}, {"state": "the saddle", "is": "a saddle", "energy_eV": 1.48, "lengths_Å": {"F66–C65": 1.95, "Ni49–F66": 2.13}, "imaginary_wavenumber_per_cm": 415, "bonded_neighbours_Å": {"Ni49": "F66 2.13, 9 Ni at 2.40 to 2.50", "C65": "F67 1.30, F69 1.30, F68 1.31", "F66": "Ni49 2.13, Ni50 2.16, Ni54 2.21"}, "bader_charges_e": {"Ni49": 0.13, "C65": 2.22, "F66": -0.66, "sum over the atoms from the gas": -0.42}, "moments_muB": {"cell": 50.06, "Ni49": 0.83, "C65": -0.32, "F66": 0.02}, "work_function_eV": 4.56, "dipole_e_Å": 0.2, "other_bonds_since_the_reactants": "Ni50–F66 and Ni54–F66 formed"}, {"state": "the path's end", "is": "a minimum", "energy_eV": -0.81, "lengths_Å": {"F66–C65": 3.14, "Ni49–F66": 2.02}, "bonded_neighbours_Å": {"Ni49": "F66 2.02, 9 Ni at 2.41 to 2.52", "C65": "F67 1.35, F69 1.37, F68 1.39, Ni61 1.91", "F66": "Ni54 2.00, Ni49 2.02, Ni50 2.02"}, "bader_charges_e": {"Ni49": 0.22, "C65": 1.58, "F66": -0.69, "sum over the atoms from the gas": -1.13}, "moments_muB": {"cell": 50.32, "Ni49": 0.86, "C65": 0.0, "F66": 0.08}, "work_function_eV": 5.62, "dipole_e_Å": -0.3, "other_bonds_since_the_reactants": "Ni50–F66, Ni54–F66 and Ni61–C65 formed"}]}, "structures": {"about": "Positions in Å of the reacting groups and the atoms that hold them, with the vacuum along +z. The minima and saddles are r²SCAN+rVV10's. The slab is periodic in its plane, so two bonded atoms may be printed a cell apart.", "the path's start": "Ni49 0.01 5.66 11.98; Ni50 -1.22 7.78 11.98; Ni54 1.23 7.78 11.98; Ni61 -2.44 5.65 11.98; C65 -1.07 4.95 15.58; F66 -0.03 5.59 15.07; F67 -1.00 4.97 16.90; F68 -2.19 5.54 15.18; F69 -1.06 3.69 15.16", "the saddle": "Ni49 0.01 5.63 12.00; Ni50 -1.24 7.79 12.00; Ni54 1.26 7.79 11.99; Ni61 -2.47 5.64 11.96; C65 -0.50 6.57 15.45; F66 -0.04 7.02 13.61; F67 -0.43 7.69 16.13; F68 -1.71 6.09 15.40; F69 0.38 5.69 15.84", "the path's end": "Ni49 0.02 5.62 12.02; Ni50 -1.25 7.80 12.02; Ni54 1.28 7.80 12.01; Ni61 -2.49 5.63 12.06; C65 -2.62 5.51 13.96; F66 0.04 7.08 13.41; F67 -2.59 6.69 14.62; F68 -3.81 4.92 14.38; F69 -1.65 4.74 14.53"}, "run_times": ["search for the step's paths with the learned potential PET-MAD and D3(BJ) (69 atoms): 3,257 s on 16 vCPUs (Intel Xeon).", "starts for a second search with the learned potential PET-MAD and D3(BJ) (69 atoms): 239 s on 8 vCPUs (AMD EPYC).", "searches for saddles and their ends with a learned potential, and not DFT (69 atoms): 135 s on one shared H100.", "r²SCAN+rVV10 relaxation, with the learned potential PET-MAD choosing the steps, 8 runs (64 to 69 atoms): 511 to 1,961 s each on 16 vCPUs (AMD EPYC, AMD EPYC 9755, Intel Xeon, Intel Xeon 6975P-C).", "r²SCAN+rVV10 single point, with a search for lower electronic states, 11 runs (64 to 69 atoms): 391 to 1,286 s each on 16 vCPUs (AMD EPYC, AMD EPYC 9755, Intel Xeon, Intel Xeon 6975P-C).", "r²SCAN+rVV10 relaxation of a molecule in the DFT code, with the learned potential PET-MAD choosing the steps (5 atoms): 15 s on 8 vCPUs (AMD EPYC).", "r²SCAN+rVV10 single point of a molecule in the DFT code, with a search for lower electronic states (5 atoms): 16 s on 8 vCPUs (AMD EPYC).", "r²SCAN+rVV10 search for saddles and their ends in the DFT code, with the learned potential PET-MAD choosing the steps (69 atoms): 9,503 s on 16 vCPUs (AMD EPYC).", "rev-vdW-DF2 single point, with a search for lower electronic states, 2 runs (64 to 69 atoms): 222 to 294 s each on 16 vCPUs (AMD EPYC 9755, Intel Xeon).", "RPBE single point, with a search for lower electronic states, 2 runs (64 to 69 atoms): 218 to 306 s each on 16 vCPUs (AMD EPYC 9755, Intel Xeon).", "rev-vdW-DF2 single point of a molecule in the DFT code, with a search for lower electronic states (5 atoms): 10 s on 8 vCPUs (AMD EPYC).", "RPBE single point of a molecule in the DFT code, with a search for lower electronic states (5 atoms): 5 s on 8 vCPUs (AMD EPYC).", "rev-vdW-DF2 single points on 3 structures in the DFT code, with a search for lower electronic states (69 atoms): 955 s on 16 vCPUs (AMD EPYC 9755).", "RPBE single points on 3 structures in the DFT code, with a search for lower electronic states (69 atoms): 840 s on 16 vCPUs (AMD EPYC 9755).", "r²SCAN+rVV10 force constants by finite differences in the DFT code, 4 runs (64 to 69 atoms): 499 to 3,672 s each on 16 vCPUs (AMD EPYC, AMD EPYC 9755, Intel Xeon 6975P-C).", "r²SCAN+rVV10 force constants by finite differences in the DFT code (5 atoms): 65 s on 8 vCPUs (AMD EPYC)."]}